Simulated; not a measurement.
{"formula": "C10H12Br4O", "space_group": "P2_1", "property": "Bader charges", "method": {"name": "r²SCAN+rVV10, with Bader's analysis of the density", "program": "our DFT code", "known_error": "In our tests on over 100 crystals, our DFT code's and VASP's mean charges of an element differed by 0.01 e in the median, and by about 0.3 e at most, in perchlorates, where our DFT code's match a calculation with all the electrons."}, "notes": ["Sites are numbered by element in the order of the structure's list, and are given only where an element's atoms differ by 0.05 e or more.", "A Bader charge is not an oxidation state: in a salt it's usually smaller, and in an alloy it also counts how the atoms share the space.", "Our own script averages the atoms' charges, and gives any maximum of the density on a bond between two like atoms of a non-metal or metalloid to those atoms.", "The remaining notes are on the crystal's structure and ground state.", "In a crystal of molecules, the gap in r²SCAN+rVV10 was typically 35 to 45% narrower than by G₀W₀ in our tests."], "values": {"mean_charges_e": {"C": 0.05, "H": 0.08, "O": -1.18, "Br": -0.06}, "charges_of_unlike_sites_e": {"C1": -0.18, "C2": 0.05, "C3": 0.07, "C4": -0.01, "C5": -0.04, "C6": 0.07, "C7": -0.03, "C8": -0.02, "C9": 0.62, "C10": -0.02, "H1": 0.07, "H2": 0.03, "H3": 0.03, "H4": 0.03, "H5": 0.02, "H6": 0.02, "H7": 0.03, "H8": 0.04, "H9": 0.05, "H10": 0.59, "H11": 0.02, "H12": 0.02, "Br1": -0.03, "Br2": -0.01, "Br3": -0.12, "Br4": -0.11}, "mean_basin_volumes_Å3": {"C": 8.0, "H": 6.1, "O": 15.5, "Br": 34.7}}, "structure": {"cell": {"a": 8.777, "b": 7.578, "c": 9.447, "beta": 91.77}, "sites": [["C", "2a", 0.0099, 0, 0.1272], ["C", "2a", 0.1109, 0.0338, 0.3762], ["C", "2a", 0.1283, 0.0116, 0.2181], ["C", "2a", 0.1566, 0.2269, 0.4121], ["C", "2a", 0.2502, 0.9339, 0.4331], ["C", "2a", 0.299, 0.0228, 0.188], ["C", "2a", 0.3322, 0.2267, 0.3989], ["C", "2a", 0.3397, 0.186, 0.1001], ["C", "2a", 0.3667, 0.0401, 0.3441], ["C", "2a", 0.3664, 0.8646, 0.1099], ["H", "2a", 0.0018, 0.9934, 0.4162], ["H", "2a", 0.0978, 0.3173, 0.339], ["H", "2a", 0.1244, 0.2586, 0.5198], ["H", "2a", 0.3205, 0.1586, -0.0122], ["H", "2a", 0.2731, 0.3026, 0.1251], ["H", "2a", 0.3063, 0.8469, 0.0081], ["H", "2a", 0.3621, 0.7409, 0.1675], ["H", "2a", 0.3743, 0.3265, 0.3273], ["H", "2a", 0.3896, 0.2468, 0.5016], ["H", "2a", 0.4295, 0.5557, 0.5726], ["H", "2a", 0.4609, 0.215, 0.1174], ["H", "2a", 0.4854, 0.894, 0.0898], ["O", "2a", 0.4814, 0.4899, 0.6478], ["Br", "2a", 0.0269, 0.9985, 0.9283], ["Br", "2a", 0.1939, 0.4931, 0.813], ["Br", "2a", 0.2323, 0.6787, 0.3998], ["Br", "2a", 0.2845, 0.9583, 0.639]], "relaxed_in": "r²SCAN+rVV10", "starting_structure": "a measured one from the Crystallography Open Database"}, "ground_state": {"method": "r²SCAN+rVV10", "program": "our DFT code", "energy_above_hull_meV_per_atom": 188, "magnetic_order": "none"}, "notes_on_the_results": {"notes": ["The basins leave out 2% of the cell, where the density is under 0.001 electrons per bohr³."]}, "run_times": {"this_property": ["Our DFT code, r²SCAN+rVV10 single point with Bader charges (54 atoms, 75 k-points): 44 s on 16 vCPUs (Intel Xeon)."]}}